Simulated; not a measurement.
{"formula": "Li2CaRuCl8", "space_group": "P-1", "property": "relaxed structure and formation energy", "method": {"name": "r²SCAN+rVV10", "program": "dft"}, "notes": ["The hull is built from a list of measured and predicted phases of these elements, in the same method. Most of those were relaxed by a learned potential and then loosely by DFT, which in a few left the potential's cell as it was.", "In our tests the cohesive energies of 22 transition metals missed by 0.4 eV per atom on average, and a compound carries its elements' errors in proportion.", "A label such as Cl1 counts that element's sites, in the structure's order.", "The formation energy is relative to bcc Li, fcc Ca, hcp Ru and Cl₂ molecules.", "Our list of phases has no other structure of this formula, so none was compared.", "Its gap is called direct or indirect in the zone of the magnetic cell, which is twice as large as the crystal's primitive cell and folds its bands.", "Without a U, the gap in r²SCAN+rVV10 of a compound with moments on an open d shell can be several times too narrow.", "The calculation leaves out spin–orbit coupling, which is strong on Ru, and can change or remove the moments, and with them the order and any gap.", "r²SCAN+rVV10 can choose the wrong magnetic order, or give one to a crystal that really has none."], "structure": {"cell": {"a": 6.22, "b": 6.309, "c": 7.736, "alpha": 69.71, "beta": 87.72, "gamma": 77.86}, "sites": [["Li", "2i", 0.456, 0.3318, 0.191], ["Ca", "1a", 0, 0, 0], ["Ru", "1b", 0, 0, 0.5], ["Cl", "2i", 0.0852, 0.2582, 0.2114], ["Cl", "2i", 0.1323, 0.2157, 0.6506], ["Cl", "2i", 0.3429, 0.7696, 0.5228], ["Cl", "2i", 0.4043, 0.7336, 0.0727]], "relaxed_in": "r²SCAN+rVV10", "before_relaxation": {"source": "a calculated one from the Alexandria database", "space_group": "P-1", "cell": {"a": 6.421, "b": 6.702, "c": 7.862, "alpha": 70.31, "beta": 87.24, "gamma": 78.02}, "sites": [["Li", "2i", 0.4575, 0.3421, 0.1905], ["Ca", "1a", 0, 0, 0], ["Ru", "1b", 0, 0, 0.5], ["Cl", "2i", 0.1115, 0.2251, 0.2183], ["Cl", "2i", 0.1337, 0.198, 0.6523], ["Cl", "2i", 0.3257, 0.7629, 0.5361], ["Cl", "2i", 0.3819, 0.7253, 0.0649]]}}, "values": {"formation_energy_eV_per_atom": -1.697, "energy_above_hull_meV_per_atom": 49, "cohesive_energy_eV_per_atom": 3.58, "band_gap_eV": 0.6, "gap_is_direct": true, "least_direct_gap_eV": 0.6, "density_g_per_cm3": 2.62, "volume_Å3_per_atom": 23.18, "magnetic_order": "antiferromagnetic", "kind_of_order_is_decided_in_this_method": true, "net_moment_μB_per_formula_unit": 0.0, "dimensions_of_bonding": 3, "is_polar": false, "nearest_neighbours_Å": {"Ru–Cl": 2.29, "Li–Cl": 2.32, "Ca–Cl": 2.67}, "neighbours": {"Li": "4 Cl at 2.32 to 2.44 Å [LiCl₄, with angles of 97 to 126°]", "Ca": "6 Cl (2 at 2.67, 2 at 2.75 and 2 at 2.81 Å) [CaCl₆ octahedron, angles 74 to 106°]", "Ru": "6 Cl (2 at 2.29, 2 at 2.35 and 2 at 2.38 Å) [RuCl₆ octahedron]", "Cl1": "1 Ru at 2.38 Å, 1 Li at 2.44 Å and 1 Ca at 2.81 Å", "Cl2": "1 Ru at 2.35 Å and 1 Ca at 2.75 Å", "Cl3": "1 Ru at 2.29 Å and 1 Li at 2.40 Å", "Cl4": "2 Li at 2.32 and 2.33 Å (83° apart) and 1 Ca at 2.67 Å"}, "shortest_distances_of_other_pairs_Å": {"Li–Li": 3.09, "Ca–Ru": 3.87, "Li–Ru": 3.97}, "lowest_mixture_of_other_formulas": [{"formula": "Li2RuCl6", "space_group": "P-31c", "share_of_atoms": 0.75, "formation_energy_eV_per_atom": -1.391, "structure_is_by_analogy": true}, {"formula": "CaCl2", "space_group": "Pbca", "share_of_atoms": 0.25, "formation_energy_eV_per_atom": -2.808, "structure_is_by_analogy": true}], "energy_above_that_mixture_meV_per_atom": 49}, "notes_on_the_results": {"notes": ["DFT reaches this structure both by itself and after a learned potential has taken the relaxation's first steps. No distortion of lower symmetry was looked for, except any that an order of spins or orbitals brings, so the crystal may be unstable against one.", "Through its 4 Cl, Li shares an edge with 1 Li, and corners with 3 Ca and 2 Ru. Through its 6 Cl, Ca shares edges with 2 Ru, and corners with 6 Li. Through its 6 Cl, Ru shares edges with 2 Ca, and corners with 4 Li.", "The CaCl₂ in the mixture lies 10 meV per atom below a measured form, which is in space group Pnnm (COD 1011280)."], "on_the_method": {"known_error": "On compounds with a large volume per atom in our tests, it missed measured formation enthalpies by 0.06 eV per atom and volumes by 1.7% on average. Its competing phases and elements may have used any of our builds. Put on one zero, their energies agreed within 0.13 meV per atom in nine of ten, but about one magnetic run in fifty ended in another state."}}, "run_times": {"relaxation_and_ground_state": ["The learned potential PET-MAD, first guess at the structure, which DFT may not use (12 atoms): 15 s on 4 vCPUs (Intel Xeon).", "r²SCAN+rVV10 single point, 18 runs (spin-polarised): from 3 s (12 atoms, 48 k-points, light settings) to 33 s (24 atoms, 72 k-points) on 16 vCPUs, summing to 4.3 min.", "r²SCAN+rVV10 single point (12 atoms, 48 k-points, light settings): 15 s on 4 vCPUs (Intel Xeon).", "r²SCAN+rVV10 relaxation, 3 runs (12 atoms, spin-polarised): from 14 s (36 k-points, 2 steps) to 33 s (72 k-points, 7 steps) on 16 vCPUs (Intel Xeon), summing to 75 s.", "r²SCAN+rVV10 single point with band energies, 2 runs (24 atoms, 72 k-points, spin-polarised): 28 s (bands at 46 k-points) and 49 s (bands at 144 k-points) on 16 vCPUs (AMD EPYC).", "Together these used 1.9 vCPU-hours."]}}